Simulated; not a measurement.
{"formula": "Pd6AuSb2", "space_group": "C2/m", "property": "Mössbauer parameters", "of": {"nucleus": "121Sb"}, "method": {"name": "r²SCAN", "program": "dft", "known_error": "In our tests its isomer shifts missed 16 measured ones by 0.5 mm/s on average, and its quadrupole couplings missed 83 measured ones of various elements, three of them Sb's, by 10% in the median."}, "notes": ["The parameters are for atoms at rest. Velocities are for the γ ray of 37.13 keV. The coupling is eQVzz, for the ground level's tabulated quadrupole moment Q of −543 mb (Stone, IAEA, INDC(NDS)-0833, 2021).", "The isomer shift is against InSb, from the density at the nucleus by a straight line that is fitted to the measured shifts of 16 sites. In our tests that line put InSb itself at +0.47 mm/s, and not at zero. How well it ranks similar crystals hasn't been tested.", "Spin–orbit coupling is left out, which can move the gradients at and beside Au and Sb. In our tests it moved some heavy elements' by next to nothing, and Bi's in Bi₂Se₃ by over half."], "values": {"sites": {"Sb": {"isomer_shift_mm_per_s": 0.92, "quadrupole_coupling_mm_per_s": -3.69, "Vzz_1e21_V_per_m2": 8.42, "asymmetry": 0.16, "Vzz_axis": "at 53° to its shortest bond (to Pd)"}}}, "structure": {"cell": {"a": 8.881, "b": 4.009, "c": 8.623, "beta": 101.58}, "sites": [["Pd", "4i", 0.0146, 0, 0.3241], ["Pd", "4i", 0.3245, 0, 0.1084], ["Pd", "4i", 0.3435, 0, 0.4454], ["Au", "2a", 0, 0, 0], ["Sb", "4i", 0.3029, 0, 0.7476]], "relaxed_in": "r²SCAN", "starting_structure": "a calculated one from the Alexandria database"}, "ground_state": {"method": "r²SCAN", "program": "dft", "energy_above_hull_meV_per_atom": 70, "magnetic_order": "none"}, "notes_on_the_results": {"notes": ["By Löwdin's projections, Sb's valence shell holds 1.59 s and 3.27 p electrons, of which the p orbital along the axis of Vzz holds 1.07 electrons, and the two across it 1.10 each on average. These counts move charge from anions to cations, so they compare only between sites with like neighbours, and to about 0.03 electron. In our tests an imbalance of under 0.2 electron followed the gradient poorly. In a few test crystals an s electron was worth about −19 mm/s of shift, and a p electron +1."]}, "run_times": {"this_property": ["r²SCAN single point with electric field gradients, 2 runs (9 atoms): 16 s (1,296 k-points) and 29 s (2,800 k-points) on 16 vCPUs (AMD EPYC).", "r²SCAN single point (9 atoms, 576 k-points): 13 s on 16 vCPUs (AMD EPYC).", "Together these used 15 vCPU-minutes."]}}